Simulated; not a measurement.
{"series": "Capture at the levels of C_O–v_O in bixbyite In₂O₃", "what_changes": "the charge", "about": "These values are gathered from the members' own records, and the series may have further members that aren't given here. A pair of members is compared in the methods that have both. The methods disagree on it if two put it in opposite orders, each by more than any stated margin, and it's otherwise too close to tell if one is within that margin. Signs are counted likewise. A percentage is null where the mean size is within the margin. Agreement between methods doesn't show that they're right.", "quantities": [{"quantity": "the level above the valence band, in eV", "methods_and_checks": ["DFT, in supercells of 120 to 224 sites, with the screened hybrid HSE06, r²SCAN with 1/ε∞ of exact exchange (DD-r²SCAN), the middle-range hybrid HISS and plain r²SCAN. Each has its own band edges and its own curves, along the line between the two charges' minima. A small v is a vacancy. HSE06's levels passed their lab check, missing 55 measured ones, mostly in Si, Ge and GaN, by 0.13 eV on average (10% of the gap), while HISS's and r²SCAN's failed it. HSE06's differences within a host missed by 0.14 eV, nearly their own mean size, its only three in oxides were about 0.4 eV too shallow, and no gate oxide or silicon nitride was checked."], "members": [{"member": "(+2/+1)", "note": "+2 is never the stable charge. +1 is never the stable charge. Its own record has further notes.", "HSE06": 2.11, "DD-r²SCAN": 2.33, "HISS": 2.51, "r²SCAN": 1.18}, {"member": "(+1/0)", "note": "+1 is never the stable charge.", "HSE06": 2.1, "DD-r²SCAN": 2.71, "HISS": 2.71, "r²SCAN": 1.49}], "agreement": {"margin": 0.03, "all methods": {"on_each_member's_sign": {"disagree": 0}, "on_each_pair's_order": {"agree": 0, "disagree": 0}}, "DD-r²SCAN against HSE06": {"on_each_member's_sign": {"disagree": 0}, "on_each_pair's_order": {"agree": 0, "disagree": 0}, "mean_difference": 0.415, "mean_absolute_difference_as_percent_of_the_mean_size": 19.7, "mean_absolute_difference_in_changes_between_members_as_percent_of_their_mean_size": null}, "HISS against HSE06": {"on_each_member's_sign": {"disagree": 0}, "on_each_pair's_order": {"agree": 0, "disagree": 0}, "mean_difference": 0.505, "mean_absolute_difference_as_percent_of_the_mean_size": 24.0, "mean_absolute_difference_in_changes_between_members_as_percent_of_their_mean_size": null}, "r²SCAN against HSE06": {"on_each_member's_sign": {"disagree": 0}, "on_each_pair's_order": {"agree": 0, "disagree": 0}, "mean_difference": -0.77, "mean_absolute_difference_as_percent_of_the_mean_size": 36.6, "mean_absolute_difference_in_changes_between_members_as_percent_of_their_mean_size": null}}}, {"quantity": "the mean of the two charges' relaxation energies, in eV", "methods_and_checks": ["DFT, in supercells of 120 to 224 sites, with the screened hybrid HSE06, r²SCAN with 1/ε∞ of exact exchange (DD-r²SCAN), the middle-range hybrid HISS and plain r²SCAN. Each has its own band edges and its own curves, along the line between the two charges' minima. A small v is a vacancy. These missed their lab check: 20 in HSE06, mostly in GaN, were too large by 0.17 eV on average (53% of their mean), as an offset and not a factor, though changes within a host were good to 28%."], "members": [{"member": "(+2/+1)", "note": "+2 is never the stable charge. +1 is never the stable charge. Its own record has further notes. HSE06's, DD-r²SCAN's, HISS's and r²SCAN's rest on an extended curve."}, {"member": "(+1/0)", "note": "+1 is never the stable charge.", "HSE06": 0.8, "DD-r²SCAN": 0.88, "HISS": 0.98, "r²SCAN": 0.68}]}, {"quantity": "the classical barrier to capturing an electron, in eV, where the level is in the gap and the curves give one under 2.5", "methods_and_checks": ["DFT, in supercells of 120 to 224 sites, with the screened hybrid HSE06, r²SCAN with 1/ε∞ of exact exchange (DD-r²SCAN), the middle-range hybrid HISS and plain r²SCAN. Each has its own band edges and its own curves, along the line between the two charges' minima. A small v is a vacancy. These missed their lab check: half of 16 in HSE06 were 0.12 to 2.3 eV where the measured activation energy is under 0.09, so a high one doesn't show that the real capture is slow."], "members": [{"member": "(+2/+1)", "note": "+2 is never the stable charge. +1 is never the stable charge. Its own record has further notes. HSE06's, DD-r²SCAN's and HISS's rest on an extended curve."}, {"member": "(+1/0)", "note": "+1 is never the stable charge.", "HSE06": 0.03, "DD-r²SCAN": 0.0, "HISS": 0.01, "r²SCAN": 0.09}]}, {"quantity": "the classical barrier to capturing a hole, in eV, where the level is in the gap and the curves give one under 2.5", "methods_and_checks": ["DFT, in supercells of 120 to 224 sites, with the screened hybrid HSE06, r²SCAN with 1/ε∞ of exact exchange (DD-r²SCAN), the middle-range hybrid HISS and plain r²SCAN. Each has its own band edges and its own curves, along the line between the two charges' minima. A small v is a vacancy. These missed their lab check: half of 16 in HSE06 were 0.12 to 2.3 eV where the measured activation energy is under 0.09, so a high one doesn't show that the real capture is slow."], "members": [{"member": "(+2/+1)", "note": "+2 is never the stable charge. +1 is never the stable charge. Its own record has further notes.", "r²SCAN": 0.0}, {"member": "(+1/0)", "note": "+1 is never the stable charge. HSE06's, DD-r²SCAN's and HISS's rest on an extended curve."}]}]}